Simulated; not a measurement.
{"material": "amorphous SiO₂/largely crystalline HfO₂ with an oxide layer of 75% Ti and 25% Tb", "family": "dipole layers between amorphous silica and largely crystalline hafnia", "design": {"dopant": "Tb", "codopant": "Ti", "share": 75}, "added_cations_1e14_per_cm2": {"Tb": 1.81, "Ti": 5.44}, "method": "Learned potentials made this structure. NEP89 quenched the two films, and PET-MAD relaxed them, and then, with every mass set to 25 u, melted the middle of the stack at 5000 K, held it at 3200 K for 4.5 ps, cooled it to 1400 K in 9 ps and then to 100 K, and relaxed it. r²SCAN in our DFT code at 500 eV (PAW, Γ point, dipole correction) then relaxed it for up to 12 steps, towards 0.12 eV/Å. Atoms tagged 0 stayed where the potentials put them, and those tagged 2 moved as one body. The undoped stacks' and crystalline oxides' values were calculated beforehand in our DFT code, with the same PAW files. A threshold shift is the vacuum step of a blank, which is the same stack with a layer of HfO₂, less this stack's. The learned potential is poor for open 4f shells, so it melted Y in place of Tb, and only the DFT relaxation tells the two apart. There Tb is trivalent, with its 4f electrons held in the core, so their levels are left out of the gap.", "check_against_measurements": "This method missed its check: for six elements, differences between mean shifts were 0.32 V off, where 0.25 was allowed and predicting no change gives 0.44. That supports a large change's direction, and not its size. The other quantities are unchecked. No measured shift was compared for Tb. Measured with Ti alone, in other stacks: about +0.25 V for 1 nm of its oxide (Maeng et al., Applied Physics Letters 96, 082905, 2010).", "limits": "There is no silicon channel, gate metal or fixed charge, and the layer was put at the interface by hand. The potentials have no explicit long-range electrostatics. PET-MAD's energies favour large dipoles more than r²SCAN's do, so it probably exaggerates differences between layers. The slab's free faces can set its gap. The melt's height is fixed by an assumed volume for each oxide, which the added thickness mostly repeats.", "note": "This is one small glass. Its step scatters from glass to glass by 0.6 to 1.2 V, depending on the layer, so only the mean of many is a prediction. A state's shares are as our DFT code divides it among the atoms, and another division would give other shares.", "caution": "Some of these results are doubtful; see the notes after them.", "zero_of_the_shifts": "The blank only adds HfO₂ to HfO₂, which should shift nothing, yet its vacuum step lies 0.26 ± 0.05 V from that of the stack with no layer, for an unknown cause. So the zero of these shifts is unsure by about that much, and those from the blank were mostly more negative than the measured ones. This layer's mean shift is negative from the blank and positive from the stack with no layer, so the calculation doesn't show which way it moves a threshold.", "threshold_shift_of_all_cells_V": {"mean": -0.127, "standard_error": 0.06, "cells": 128, "mean_from_the_stack_with_no_layer": 0.138}, "r2SCAN": {"vacuum_step_hafnia_less_silica_eV": -1.306, "slab_gap_eV": 2.979, "highest_filled_state_shares": {"O": 0.95, "Si": 0.03, "Hf": 0.0, "Ti": 0.0, "Tb": 0.01}, "lowest_empty_state_shares": {"O": 0.24, "Si": 0.01, "Hf": 0.02, "Ti": 0.72, "Tb": 0.0}, "threshold_shift_V": 0.852, "largest_force_left_eV_per_angstrom": 0.065, "dopants": {"Tb": {"effective_coordination_number": 5.99, "oxygen_bond_angstrom": 2.289, "share_of_its_oxygens_on_Si": 0.54, "share_of_its_oxygens_on_Hf": 0.54}, "Ti": {"effective_coordination_number": 4.11, "oxygen_bond_angstrom": 1.847, "share_of_its_oxygens_on_Si": 0.52, "share_of_its_oxygens_on_Hf": 0.48}}, "Si_O_Si_bridges": 37, "oxygens_on_one_Si": 22, "O_O_bonds": 0}, "structure_from_the_learned_potentials": {"cell_angstrom": [10.5, 10.5, 29.0], "elements": "O O Si Si Si O O O Si O O Si O O Si O Si O Si Si O O O O O Si O Si O O O O Si O Si Si O O Si O O O O Si O O O O O O Si O O Si O O O O O O Si O Si O Si Si O O O Si Si O O O O O O O Hf O O Hf O Hf O Hf Hf O Hf O Hf Hf O O Hf O O O Hf O O O O O O Hf O O Hf O O Hf O O Hf O Hf O Hf O Hf Hf Hf O Hf O Hf O O O Hf O O O O O O O O O Hf O O Hf O O O O O Ti O Ti Ti O Ti O O O O Ti O Ti O O Tb O Tb", "tags": "11100011100110011011101000011110000000100010011110101111001111101011100022111121112122111221121122212221122111211111211112212211121212112211111211111111111111111111111", "positions_angstrom": [[6.87, 9.037, 10.109], [0.488, 0.673, 10.476], [0.177, 5.047, 10.762], [5.177, 0.056, 6.823], [10.236, 8.836, 7.208], [8.065, 0.122, 8.522], [3.648, 8.463, 16.241], [0.945, 2.451, 12.447], [7.4, 1.327, 11.957], [1.141, 4.42, 7.602], [4.697, 5.555, 5.642], [0.355, 2.417, 13.956], [2.362, 7.191, 17.927], [2.021, 5.082, 5.237], [1.091, 3.98, 6.036], [9.238, 5.265, 11.53], [2.896, 9.808, 11.434], [6.965, 6.523, 6.785], [0.507, 9.523, 10.12], [4.641, 4.038, 9.185], [0.883, 5.914, 9.535], [5.476, 10.496, 8.386], [8.066, 6.837, 9.204], [4.266, 1.364, 6.424], [8.49, 2.088, 6.793], [3.159, 6.142, 5.768], [2.283, 10.496, 5.452], [6.723, 10.456, 9.43], [10.428, 3.484, 10.299], [2.209, 2.57, 10.159], [5.34, 4.011, 10.629], [9.384, 10.019, 6.413], [2.674, 8.983, 5.966], [4.204, 9.258, 6.543], [2.622, 1.268, 6.436], [8.585, 3.684, 6.449], [8.774, 4.814, 7.63], [2.877, 6.382, 7.355], [3.1, 1.538, 9.315], [6.706, 0.15, 6.216], [2.934, 7.616, 5.084], [1.292, 8.655, 6.797], [10.243, 8.817, 11.349], [8.154, 0.487, 6.944], [1.854, 2.555, 5.857], [1.505, 5.359, 15.045], [3.263, 4.872, 9.316], [3.998, 5.169, 12.717], [1.218, 5.315, 12.008], [9.471, 7.399, 7.016], [3.754, 7.03, 17.073], [7.084, 4.106, 5.858], [5.742, 6.82, 10.68], [0.807, 2.245, 10.845], [6.559, 1.088, 10.583], [3.524, 0.474, 10.472], [10.009, 3.853, 5.603], [5.543, 4.683, 8.006], [4.031, 9.148, 12.35], [7.904, 7.553, 11.891], [7.169, 7.48, 10.416], [4.99, 2.838, 12.995], [8.089, 7.736, 13.502], [2.164, 1.002, 7.996], [5.242, 4.193, 12.222], [2.068, 5.464, 8.418], [7.865, 2.9, 12.042], [4.306, 2.487, 8.799], [2.044, 9.004, 10.265], [8.352, 6.4, 7.648], [6.032, 5.204, 6.532], [10.206, 9.215, 8.789], [9.387, 3.29, 22.272], [1.881, 10.15, 21.653], [9.57, 1.425, 20.234], [7.71, 3.408, 17.697], [1.984, 1.647, 20.127], [3.916, 5.638, 16.333], [3.324, 8.55, 22.101], [0.872, 8.195, 15.063], [10.282, 6.602, 18.07], [10.214, 6.679, 15.751], [9.966, 8.634, 23.916], [5.96, 3.712, 20.972], [1.912, 1.555, 23.578], [3.093, 1.514, 21.915], [2.612, 9.145, 14.398], [5.118, 5.708, 20.961], [5.682, 1.863, 14.603], [4.141, 3.332, 22.067], [8.698, 1.371, 22.067], [3.283, 9.339, 18.306], [1.63, 0.001, 15.636], [6.822, 4.706, 22.812], [6.07, 10.4, 20.922], [5.057, 3.117, 19.323], [9.778, 6.984, 22.03], [7.224, 7.697, 23.843], [5.949, 6.57, 22.891], [2.926, 7.286, 13.613], [9.892, 10.125, 21.776], [1.516, 3.506, 21.778], [1.993, 8.602, 23.731], [7.787, 4.373, 20.288], [4.87, 7.481, 18.224], [0.638, 6.876, 23.491], [1.735, 6.766, 21.792], [7.292, 8.919, 19.906], [8.962, 4.917, 18.581], [2.509, 5.144, 20.041], [1.904, 4.981, 23.801], [5.287, 1.549, 18.159], [6.761, 0.814, 13.34], [8.776, 0.515, 11.752], [0.533, 10.459, 19.996], [4.613, 10.413, 19.465], [8.732, 5.194, 22.032], [10.453, 8.425, 19.885], [1.286, 3.545, 19.644], [2.093, 3.809, 17.728], [1.302, 6.82, 19.655], [3.035, 5.126, 22.092], [0.524, 3.338, 23.472], [7.651, 6.604, 18.689], [8.394, 8.493, 22.438], [9.908, 1.373, 23.759], [8.938, 8.246, 18.536], [10.37, 5.164, 20.167], [10.12, 3.176, 18.561], [7.391, 10.287, 22.435], [6.094, 7.194, 19.838], [9.928, 5.164, 23.812], [1.491, 9.966, 18.361], [5.408, 8.342, 21.654], [7.46, 6.839, 21.448], [2.918, 8.282, 20.14], [3.954, 6.717, 23.153], [4.32, 10.474, 22.339], [9.396, 10.244, 18.206], [6.263, 1.346, 16.477], [8.648, 1.672, 18.381], [6.706, 1.916, 21.576], [7.114, 3.399, 14.765], [0.7, 10.223, 23.365], [9.031, 8.179, 16.519], [4.005, 2.916, 15.823], [3.947, 0.454, 14.613], [1.568, 2.664, 15.05], [9.662, 3.527, 14.146], [2.875, 1.306, 15.761], [6.62, 7.839, 14.111], [10.015, 10.091, 12.617], [2.688, 4.205, 16.146], [1.754, 10.058, 12.674], [2.32, 5.652, 13.358], [9.17, 1.675, 16.381], [3.572, 0.728, 17.386], [9.027, 9.088, 13.819], [6.929, 0.961, 19.217], [8.463, 3.341, 15.911], [6.542, 5.088, 12.722], [8.29, 4.428, 12.855], [9.272, 4.944, 16.459], [10.253, 0.91, 14.055], [9.974, 10.087, 15.865], [8.966, 6.463, 14.128], [5.144, 7.261, 12.676]]}, "structure_after_r2SCAN": {"cell_angstrom": [10.5, 10.5, 29.0], "elements": "O O Si Si Si O O O Si O O Si O O Si O Si O Si Si O O O O O Si O Si O O O O Si O Si Si O O Si O O O O Si O O O O O O Si O O Si O O O O O O Si O Si O Si Si O O O Si Si O O O O O O O Hf O O Hf O Hf O Hf Hf O Hf O Hf Hf O O Hf O O O Hf O O O O O O Hf O O Hf O O Hf O O Hf O Hf O Hf O Hf Hf Hf O Hf O Hf O O O Hf O O O O O O O O O Hf O O Hf O O O O O Ti O Ti Ti O Ti O O O O Ti O Ti O O Tb O Tb", "tags": "11100011100110011011101000011110000000100010011110101111001111101011100022111121112122111221121122212221122111211111211112212211121212112211111211111111111111111111111", "positions_angstrom": [[6.858, 9.029, 10.095], [0.497, 0.668, 10.396], [0.13, 5.024, 10.67], [5.177, 0.056, 6.823], [10.236, 8.836, 7.208], [8.065, 0.122, 8.522], [3.646, 8.37, 16.059], [0.915, 2.446, 12.371], [7.419, 1.294, 11.884], [1.141, 4.42, 7.602], [4.697, 5.555, 5.642], [0.316, 2.373, 13.865], [2.359, 7.058, 17.722], [2.021, 5.082, 5.237], [1.091, 3.98, 6.036], [9.19, 5.25, 11.423], [2.911, 9.804, 11.379], [6.965, 6.523, 6.785], [0.536, 9.521, 10.09], [4.63, 4.042, 9.166], [0.858, 5.931, 9.494], [5.476, 10.496, 8.386], [8.068, 6.835, 9.193], [4.266, 1.364, 6.424], [8.49, 2.088, 6.793], [3.159, 6.142, 5.768], [2.283, 10.496, 5.452], [6.722, 10.445, 9.412], [10.403, 3.459, 10.207], [2.215, 2.581, 10.147], [5.35, 3.986, 10.592], [9.384, 10.019, 6.413], [2.674, 8.983, 5.966], [4.204, 9.258, 6.543], [2.622, 1.268, 6.436], [8.585, 3.684, 6.449], [8.774, 4.814, 7.63], [2.877, 6.382, 7.355], [3.101, 1.55, 9.298], [6.706, 0.15, 6.216], [2.934, 7.616, 5.084], [1.292, 8.655, 6.797], [10.275, 8.774, 11.304], [8.154, 0.487, 6.944], [1.854, 2.555, 5.857], [1.481, 5.293, 14.936], [3.253, 4.878, 9.328], [3.975, 5.094, 12.666], [1.16, 5.253, 11.929], [9.471, 7.399, 7.016], [3.76, 6.931, 16.88], [7.084, 4.106, 5.858], [5.684, 6.804, 10.572], [0.793, 2.235, 10.774], [6.539, 1.087, 10.543], [3.541, 0.486, 10.45], [10.009, 3.853, 5.603], [5.543, 4.683, 8.006], [4.028, 9.127, 12.306], [7.812, 7.501, 11.859], [7.119, 7.461, 10.363], [4.965, 2.752, 12.909], [8.037, 7.67, 13.465], [2.164, 1.002, 7.996], [5.228, 4.127, 12.181], [2.068, 5.464, 8.418], [7.876, 2.863, 11.981], [4.289, 2.502, 8.759], [2.072, 9.004, 10.201], [8.352, 6.4, 7.648], [6.032, 5.204, 6.532], [10.206, 9.215, 8.789], [9.363, 3.164, 22.092], [1.857, 10.024, 21.473], [9.562, 1.331, 20.069], [7.66, 3.298, 17.562], [1.947, 1.526, 19.947], [3.926, 5.551, 16.119], [3.3, 8.425, 21.921], [0.836, 8.122, 14.929], [10.28, 6.483, 17.904], [10.212, 6.581, 15.64], [9.942, 8.508, 23.736], [5.939, 3.584, 20.816], [1.888, 1.43, 23.398], [3.069, 1.388, 21.735], [2.59, 9.079, 14.272], [5.1, 5.589, 20.785], [5.659, 1.752, 14.494], [4.117, 3.206, 21.888], [8.674, 1.245, 21.887], [3.277, 9.227, 18.131], [1.613, -0.076, 15.518], [6.798, 4.58, 22.632], [6.045, 10.288, 20.761], [5.021, 2.993, 19.174], [9.754, 6.858, 21.85], [7.2, 7.571, 23.663], [5.925, 6.444, 22.711], [2.86, 7.236, 13.436], [9.868, 9.999, 21.596], [1.493, 3.38, 21.598], [1.969, 8.476, 23.552], [7.757, 4.242, 20.115], [4.857, 7.38, 18.043], [0.614, 6.751, 23.311], [1.711, 6.64, 21.613], [7.275, 8.802, 19.741], [8.925, 4.813, 18.425], [2.475, 5.019, 19.864], [1.88, 4.855, 23.621], [5.257, 1.435, 18.011], [6.785, 0.742, 13.253], [8.784, 0.467, 11.649], [0.505, 10.34, 19.816], [4.579, 10.303, 19.31], [8.708, 5.068, 21.852], [10.441, 8.297, 19.724], [1.238, 3.425, 19.485], [2.063, 3.729, 17.585], [1.3, 6.703, 19.471], [3.011, 5.001, 21.912], [0.5, 3.213, 23.292], [7.637, 6.492, 18.543], [8.37, 8.368, 22.258], [9.884, 1.248, 23.58], [8.916, 8.134, 18.394], [10.335, 5.049, 20.005], [10.087, 3.072, 18.38], [7.367, 10.161, 22.256], [6.067, 7.082, 19.671], [9.904, 5.038, 23.633], [1.472, 9.814, 18.192], [5.384, 8.216, 21.474], [7.433, 6.721, 21.273], [2.899, 8.153, 19.957], [3.93, 6.591, 22.973], [4.296, 10.349, 22.159], [9.383, 10.144, 18.085], [6.253, 1.206, 16.35], [8.611, 1.575, 18.234], [6.679, 1.798, 21.417], [7.047, 3.319, 14.666], [0.676, 10.098, 23.186], [9.014, 8.068, 16.393], [3.991, 2.831, 15.725], [3.926, 0.394, 14.487], [1.54, 2.607, 14.942], [9.621, 3.477, 14.048], [2.846, 1.233, 15.63], [6.587, 7.762, 14.106], [9.974, 10.024, 12.566], [2.676, 4.119, 16.016], [1.744, 10.046, 12.59], [2.286, 5.589, 13.25], [9.129, 1.589, 16.244], [3.549, 0.619, 17.235], [8.963, 9.034, 13.751], [6.901, 0.842, 19.064], [8.406, 3.259, 15.786], [6.514, 5.037, 12.684], [8.278, 4.414, 12.768], [9.194, 4.874, 16.316], [10.227, 0.863, 13.955], [9.965, 10.0, 15.774], [8.942, 6.388, 14.016], [5.133, 7.2, 12.605]]}, "notes_on_the_results": {"known_limit": "Where our DFT code holds a lanthanide's 4f shell in the core, it uses pslibrary's PAW files with an added f projector. That projector was set by agreement with VASP, so a repeat in VASP isn't wholly independent. "}, "run_times": ["melt and quench of 2 cells with the learned potential PET-MAD, 64 runs (167 atoms): 2,082 to 5,155 s each on 4 vCPUs (AMD EPYC, Intel Xeon).", "r²SCAN relaxation in our DFT code, 128 runs (167 atoms): 120 to 1,335 s each on 16 vCPUs (AMD EPYC, Intel Xeon).", "HSE06 single point in our DFT code, 4 runs (167 atoms): 457 to 1,070 s each on 16 vCPUs (AMD EPYC, Intel Xeon)."]}